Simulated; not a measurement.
{"step": "CHOH* → HCO* + H*", "face": "Al₃Ti(110)", "about": "Part of a network of reactions for the thermal atomic layer deposition of Al3Ti on itself. The slab was cut from the crystal at rev-vdW-DF2's lattice (a = 3.833, c = 8.610 Å), and is 8.1 Å thick, with its lowest 57% of atoms held and Al outermost. In rev-vdW-DF2 it had the lowest surface energy of 23 endings of 9 low-index faces that aren't polar, each in its smallest cell, at chemical potentials midway between those of the film's equilibria with its two neighbouring solids. In rev-vdW-DF2's tests of this slab with Cl, CO and an adatom, a finer k-mesh than the energies' moved an energy of adsorption by up to 0.03 eV (1.9%), a wider cell (where the site was the same) by 0.007 eV (0.5%), and more held layers by 0.07 eV (4.5%), where the percentages are of those energies' mean size.", "method": "Plane-wave PAW DFT in our DFT code. rev-vdW-DF2 made the structures and vibrations, from starts that learned potentials proposed, and r²SCAN+rVV10, optB88-vdW and RPBE are single points on those structures. optB88-vdW is close kin to rev-vdW-DF2, so their agreement shows little, and RPBE has no dispersion, so it binds large fragments too weakly. A star marks what is adsorbed. Each fragment is alone in its cell on a clean face, where a film that grows is crowded and rough. Energies are electronic, with no zero-point energy unless they say so. The slab is Al66Ti18, with its lowest 48 atoms held, in a cell of 1.40 nm² by 22.5 Å, with a dipole correction. Its k-mesh is 2×2 shifted for structures and 3×3 shifted for energies, which are extrapolated from a Gaussian smearing of 0.2 eV. Each energy had a search for lower electronic states. rev-vdW-DF2's also tested for a magnet, and the other methods have spin only where it found one. Wavenumbers are with the slab held still, so by the reduced mass the stretch of a bond to one of its atoms is too low, by up to about half where that atom is much the lighter. Reactants and products are each at their lowest found, and apart, from runs that aren't among those timed here. Atoms count as bonded within 1.22 times the sum of their covalent radii plus 0.1 Å, and hollows of different stacking aren't told apart.", "search": "The learned potential PET-MAD began 18 scans and 40 guesses with the bonds half made, and refined the lowest, which it also tried at 24 other places. Another learned potential climbed from 32 copies of the lowest tops. DFT tried 4 of the lowest paths, and a lower one may exist. Moves between sites and conformers are taken to be faster than the step. One calculator jumped between all these structures, which is the likely cause of any warning on its trajectory's energy.", "known_errors": ["Against 15 barriers of small molecules on Ru, Rh, Ir and NiAl, derived from measurements (three are those of functionals that match molecular beams, one of them RPBE), the mean absolute error was 0.41 eV (46% of the mean size) in rev-vdW-DF2, 0.50 (55%) in r²SCAN+rVV10, 0.35 (39%) in optB88-vdW and 0.16 (18%) in RPBE. On average rev-vdW-DF2 put the 7 from the gas 0.56 eV (77%) too low, the 5 splittings on the surface 0.29 eV (31%) too low and the 3 recombinations 0.28 eV (22%) too high. In rev-vdW-DF2, 29 differences between them of over 0.2 eV (0.87 on average) were 58% off, and 86% had the right sign. So rev-vdW-DF2 missed our pass mark (0.2 eV and 25%, with differences under 50% off and 85% right in sign). RPBE met it. Trends between faces are barely tested. No measured case had a halogen, a precursor or a large ligand, or was on Mo or a silicide.", "A random 162 steps were searched again on PET-MAD alone, about three times as hard and from another seed. In rev-vdW-DF2 its top was over 0.1 eV lower (about 14% of a typical barrier) in 24, and that much higher in 11. Only 10 of the lower ones were converged saddles that lead to the products, and those were at most 0.5 eV lower.", "As a test of the program alone, VASP made r²SCAN+rVV10 single points on the same structures for 1099 steps of smaller fragments without spin. Its barriers differed from our DFT code's by a mean 0.004 eV (0.6% of their mean size), and by at most 0.03."], "outcome": "The top is a saddle that was converged on DFT's forces, with a negative curvature along its mode. DFT relaxations from its two sides gave the structures before and after it. Those could stop at 0.05 eV/Å, so either may be a shelf and no true minimum.", "top_above_the_reactants_eV": {"rev-vdW-DF2": 0.51, "r²SCAN+rVV10": 0.63, "optB88-vdW": 0.56, "RPBE": 0.7, "range": "0.19 eV, 32% of their mean size (0.12 eV without RPBE)"}, "reaction_energy_eV": {"rev-vdW-DF2": -0.62, "r²SCAN+rVV10": -0.62, "optB88-vdW": -0.64, "RPBE": -0.47, "range": "0.17 eV, 29% of their mean size (0.02 eV without RPBE)", "signs": "agree"}, "rates": {"about": "By transition-state theory, at kT/h over the highest in free energy of the top and the two sides, with no tunnelling, diffusion or count of equivalent paths. Where two fragments meet, a constant is per site, and is to be multiplied by both coverages. The adsorbate's atoms vibrate harmonically on a rigid slab, with imaginary modes and those under 50 cm⁻¹ raised to that, which understates the entropy of what is loosely bound.", "°C": [200, 300, 400], "forward": {"rev-vdW-DF2_zero_point_change_to_the_top_eV": -0.15, "rev-vdW-DF2_prefactor_over_the_top_at_300_°C_per_s": "3.0e+12", "log10_rate_constant_per_s": {"rev-vdW-DF2": [8.6, 9.3, 9.8], "r²SCAN+rVV10": [7.4, 8.3, 8.9], "optB88-vdW": [8.1, 8.9, 9.4], "RPBE": [6.7, 7.7, 8.4], "range": [1.9, 1.6, 1.4], "range_without_RPBE": [1.2, 1.0, 0.9]}}, "backward": {"rev-vdW-DF2_zero_point_change_to_the_top_eV": -0.03, "rev-vdW-DF2_prefactor_over_the_top_at_300_°C_per_s": "7.9e+12", "log10_rate_constant_per_s": {"rev-vdW-DF2": [1.1, 3.2, 4.7], "r²SCAN+rVV10": [-0.1, 2.2, 3.8], "optB88-vdW": [0.4, 2.6, 4.2], "RPBE": [0.8, 2.9, 4.4], "range": [1.2, 1.0, 0.9], "range_without_RPBE": [1.2, 1.0, 0.9]}}}, "in_rev-vdW-DF2": {"apart": {"CHOH*": "C to 2 Al and 1 Ti; O to 1 Al", "HCO*": "C to 2 Al and 1 Ti; O to 2 Al", "H*": "H to 2 Al and 1 Ti"}, "along_the_path": {"before": {"eV_against_the_top_on_the_structures_mesh": -0.55, "parting_O3–H4_Å": 0.98, "bonded": "C to 2 Al and 1 Ti; O to 1 Al"}, "top": {"eV_against_the_top_on_the_structures_mesh": 0.0, "parting_O3–H4_Å": 1.2, "bonded": "C to 1 Al and 1 Ti; O to 1 Al and 1 Ti"}, "after": {"eV_against_the_top_on_the_structures_mesh": -1.0, "parting_O3–H4_Å": 2.25, "bonded": "C to 1 Al and 1 Ti; O to 1 Al and 1 Ti; H to 2 Al and 1 Ti"}}, "at_the_top": {"bonds_to_the_slab_Å": {"C1–Al(s)": [1.96], "C1–Ti(s)": [2.28], "O3–Al(s)": [1.92], "O3–Ti(s)": [2.36]}, "own_bonds_Å": {"C1–H2": 1.1, "C1–O3": 1.45, "O3–H4": 1.2}, "bader_charge_e": -1.75, "bader_charges_e": {"C1": -0.62, "H2": 0.03, "O3": -1.22, "H4": 0.06}, "work_function_eV": {"clean": 4.3, "with_it": 4.18}, "d_band_centre_of_the_bonded_atoms_when_clean_eV": 1.23, "largest_move_of_a_slab_atom_Å": 0.36, "wavenumbers_cm-1": "997i 191 267 355 381 506 705 787 892 1134 1218 3001", "structure_Å": "C1 0.00 0.00 0.88; H2 -0.43 0.61 1.68; O3 1.44 -0.03 0.99; H4 1.90 1.05 0.71; Ti(s) 0.78 0.79 -1.12; Al(s) -0.75 -1.65 0.14; Al(s) 2.23 -1.50 0.04"}}, "run_times": ["a search for a fragment's poses with the learned potential PET-MAD (88 atoms): 148 s on 16 vCPUs (AMD EPYC).", "a search for a step's saddles with the learned potential PET-MAD (88 atoms): 907 s on 16 vCPUs (AMD EPYC).", "rev-vdW-DF2 search for a saddle and its ends in our DFT code, with the learned potential PET-MAD choosing the steps, 2 runs (88 atoms): 800 to 2,048 s each on 16 vCPUs (Intel Xeon).", "rev-vdW-DF2 relaxation of a slab in our DFT code (84 atoms): 22 s on 16 vCPUs (AMD EPYC).", "rev-vdW-DF2 single point on a slab in our DFT code, with a search for lower electronic states, 3 runs (84 to 88 atoms): 23 to 285 s each on 16 vCPUs (AMD EPYC).", "r²SCAN+rVV10 single point on a slab in our DFT code, with a search for lower electronic states, 2 runs (84 to 88 atoms): 87 to 110 s each on 16 vCPUs (AMD EPYC).", "optB88-vdW single point on a slab in our DFT code, with a search for lower electronic states, 2 runs (84 to 88 atoms): 41 to 43 s each on 16 vCPUs (AMD EPYC).", "RPBE single point on a slab in our DFT code, with a search for lower electronic states, 2 runs (84 to 88 atoms): 25 to 31 s each on 16 vCPUs (AMD EPYC).", "searches for saddles and their ends with a learned potential, and not DFT (88 atoms): 13 s on one shared H100.", "rev-vdW-DF2 force constants of an adsorbate by finite differences in our DFT code (88 atoms): 247 s on 16 vCPUs (AMD EPYC)."]}